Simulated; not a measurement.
{"formula": "Mg2CrTiN4", "space_group": "P2/m", "property": "Bader charges", "method": {"name": "r²SCAN, with Bader's analysis of the density", "program": "our DFT code", "known_error": "In our tests on over 100 crystals, our DFT code's and VASP's mean charges of an element differed by 0.01 e in the median, and by about 0.3 e at most, in perchlorates, where our DFT code's match a calculation with all the electrons."}, "notes": ["A Bader charge is not an oxidation state: in a salt it's usually smaller, and in an alloy it also counts how the atoms share the space.", "Our own script averages the atoms' charges, and gives any maximum of the density on a bond between two like atoms of a non-metal or metalloid to those atoms.", "Electrons between the atoms, as in an electride, count as an atom's unless the density has a maximum there.", "The remaining notes are on the crystal's structure and ground state.", "r²SCAN can give a metal moments that are too large, or that the real one lacks, and can choose the wrong order."], "caution": "The crystal's structure or ground state is in some doubt; see the notes after the results.", "structure": {"cell": {"a": 5.102, "b": 2.987, "c": 5.253, "beta": 108.97}, "sites": [["Mg", "1a", 0, 0, 0], ["Mg", "1e", 0.5, 0.5, 0], ["Cr", "1f", 0, 0.5, 0.5], ["Ti", "1g", 0.5, 0, 0.5], ["N", "2m", 0.2395, 0, 0.7267], ["N", "2n", 0.2547, 0.5, 0.2696]], "relaxed_in": "r²SCAN", "starting_structure": "a calculated one from the Alexandria database"}, "values": {"mean_charges_e": {"Mg": 1.72, "Cr": 1.72, "Ti": 2.06, "N": -1.81}, "mean_basin_volumes_Å3": {"Mg": 4.5, "Cr": 7.5, "Ti": 7.1, "N": 13.0}}, "ground_state": {"method": "r²SCAN", "program": "our DFT code", "energy_above_hull_meV_per_atom": 24, "magnetic_order": "ferromagnetic", "kind_of_order_is_decided_in_this_method": false}, "notes_on_the_results": {"notes": ["The remaining notes are on the crystal's structure and ground state.", "The magnetic order is undecided, since the lowest states are too close to rank with confidence.", "Without a U, r²SCAN may turn an insulating nitride with moments into a metal: in our tests HSE06 opened a gap of over 0.3 eV in 12 of 40 such metals."]}, "run_times": {"this_property": ["Our DFT code, r²SCAN single point with Bader charges (8 atoms, 1,152 k-points, spin-polarised): 32 s on 16 vCPUs (AMD EPYC)."]}}